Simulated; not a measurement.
{"formula": "Mg3Cr2O8", "space_group": "C222_1", "property": "infrared spectrum", "method": {"name": "r²SCAN+U (U = 1 eV on Cr), from the harmonic vibrations at Γ and the Born charges, with those charges from Berry phases, and with the electronic permittivity in HSE06", "program": "dft", "known_error": "In our tests of r²SCAN on 200 measured infrared and Raman lines of 41 crystals, half of the frequencies were within 1.6% and nine in ten within 7%, soft ones worst, but no intensity was compared with a measurement; none of those tests was on a magnet."}, "notes": ["In our tests HSE06's electronic permittivity was 5% below the measured one in MnO, and 7 to 25% below PBEsol+U's in four oxides.", "By symmetry, the optical modes are 18A, seen in Raman spectra alone; and 20B1 + 18B2 + 19B3, seen in both Raman and infrared spectra.", "Only a few kinds of bond are examined in naming a mode's motion, so it may also stretch others.", "The lines are at their harmonic, transverse frequencies. Stability away from Γ wasn't calculated. Intensities are areas, averaged over directions and for a mole of the formula as it's written. A relative one has the largest as 100, and is null where symmetry forbids the line. Brackets give the direction of the field that is absorbed. Only the main shares of the kinetic energy are given.", "The remaining notes are on the crystal's structure and ground state.", "The crystal's structure is within 0.1 Å of space group Cmce.", "r²SCAN+U can choose the wrong magnetic order, or give one to a crystal that really has none.", "With a U, an order of the d orbitals can distort a crystal far more than it really does."], "structure": {"cell": {"a": 6.042, "b": 11.382, "c": 8.222}, "sites": [["Mg", "4a", 0.2454, 0, 0], ["Mg", "4b", 0, 0.1376, 0.25], ["Mg", "4b", 0, 0.6334, 0.25], ["Cr", "8c", 0.2492, 0.3788, 0.1202], ["O", "8c", 0.0205, 0.3841, 0.0045], ["O", "8c", 0.0221, 0.1185, 0.5016], ["O", "8c", 0.2448, 0.2484, 0.7276], ["O", "8c", 0.2494, 0.0027, 0.2479]], "relaxed_in": "r²SCAN+U (U = 1 eV on Cr)", "starting_structure": "a guess, made by putting other elements into another crystal's structure, and relaxing or resizing it with learned potentials"}, "values": {"infrared_active_lines": 57, "strongest_line_cm-1": 748, "its_intensity_km_per_mol": 2194, "total_intensity_km_per_mol": 11688, "highest_polar_longitudinal_frequency_cm-1": 953, "lines": [{"frequency_cm-1": 137, "symmetry": "A", "relative_intensity": null, "raman_active": true, "kinetic_energy": "Cr 39%, O 34%, Mg 27%"}, {"frequency_cm-1": 157, "symmetry": "B1 (∥ c)", "relative_intensity": 0, "raman_active": true, "kinetic_energy": "Cr 46%, O 44%", "motion": "shifts CrO₄ groups"}, {"frequency_cm-1": 164, "symmetry": "A", "relative_intensity": null, "raman_active": true, "kinetic_energy": "Cr 49%, O 37%", "motion": "shifts CrO₄ groups"}, {"frequency_cm-1": 164, "symmetry": "B2 (∥ b)", "relative_intensity": 3, "raman_active": true, "kinetic_energy": "Cr 51%, O 38%", "motion": "shifts CrO₄ groups"}, {"frequency_cm-1": 169, "symmetry": "B1 (∥ c)", "relative_intensity": 0, "raman_active": true, "kinetic_energy": "Mg 47%, O 46%"}, {"frequency_cm-1": 174, "symmetry": "B2 (∥ b)", "relative_intensity": 3, "raman_active": true, "kinetic_energy": "Cr 47%, O 40%", "motion": "shifts CrO₄ groups"}, {"frequency_cm-1": 177, "symmetry": "B1 (∥ c)", "relative_intensity": 1, "raman_active": true, "kinetic_energy": "Mg 52%, O 33%"}, {"frequency_cm-1": 180, "symmetry": "B3 (∥ a)", "relative_intensity": 0, "raman_active": true, "kinetic_energy": "Mg 69%, O 31%"}, {"frequency_cm-1": 195, "symmetry": "B2 (∥ b)", "relative_intensity": 1, "raman_active": true, "kinetic_energy": "Mg 51%, O 47%"}, {"frequency_cm-1": 195, "symmetry": "B1 (∥ c)", "relative_intensity": 3, "raman_active": true, "kinetic_energy": "O 53%, Cr 27%, Mg 20%"}, {"frequency_cm-1": 200, "symmetry": "A", "relative_intensity": null, "raman_active": true, "kinetic_energy": "Mg 51%, O 33%, Cr 16%"}, {"frequency_cm-1": 205, "symmetry": "A", "relative_intensity": null, "raman_active": true, "kinetic_energy": "Cr 39%, O 37%, Mg 24%", "motion": "shifts CrO₄ groups"}, {"frequency_cm-1": 207, "symmetry": "B3 (∥ a)", "relative_intensity": 0, "raman_active": true, "kinetic_energy": "Cr 53%, O 36%", "motion": "shifts CrO₄ groups"}, {"frequency_cm-1": 208, "symmetry": "B1 (∥ c)", "relative_intensity": 0, "raman_active": true, "kinetic_energy": "Mg 43%, O 42%"}, {"frequency_cm-1": 212, "symmetry": "B2 (∥ b)", "relative_intensity": 0, "raman_active": true, "kinetic_energy": "O 66%, Mg 33%"}, {"frequency_cm-1": 226, "symmetry": "B3 (∥ a)", "relative_intensity": 1, "raman_active": true, "kinetic_energy": "Cr 51%, O 41%", "motion": "shifts CrO₄ groups"}, {"frequency_cm-1": 239, "symmetry": "B3 (∥ a)", "relative_intensity": 0, "raman_active": true, "kinetic_energy": "O 65%, Mg 20%"}, {"frequency_cm-1": 250, "symmetry": "B1 (∥ c)", "relative_intensity": 0, "raman_active": true, "kinetic_energy": "O 48%, Mg 37%"}, {"frequency_cm-1": 251, "symmetry": "B3 (∥ a)", "relative_intensity": 6, "raman_active": true, "kinetic_energy": "O 43%, Mg 37%, Cr 19%"}, {"frequency_cm-1": 253, "symmetry": "B1 (∥ c)", "relative_intensity": 11, "raman_active": true, "kinetic_energy": "O 63%, Mg 22%"}, {"frequency_cm-1": 267, "symmetry": "A", "relative_intensity": null, "raman_active": true, "kinetic_energy": "O 77%, Cr 20%"}, {"frequency_cm-1": 277, "symmetry": "B2 (∥ b)", "relative_intensity": 2, "raman_active": true, "kinetic_energy": "O 72%, Mg 20%", "motion": "turns CrO₄ groups"}, {"frequency_cm-1": 282, "symmetry": "B3 (∥ a)", "relative_intensity": 5, "raman_active": true, "kinetic_energy": "O 46%, Mg 44%"}, {"frequency_cm-1": 287, "symmetry": "A", "relative_intensity": null, "raman_active": true, "kinetic_energy": "O 61%, Mg 37%"}, {"frequency_cm-1": 288, "symmetry": "B1 (∥ c)", "relative_intensity": 0, "raman_active": true, "kinetic_energy": "O 83%", "motion": "turns CrO₄ groups"}, {"frequency_cm-1": 289, "symmetry": "B2 (∥ b)", "relative_intensity": 18, "raman_active": true, "kinetic_energy": "O 49%, Mg 48%", "motion": "stretches Mg–O"}, {"frequency_cm-1": 297, "symmetry": "B2 (∥ b)", "relative_intensity": 5, "raman_active": true, "kinetic_energy": "O 66%, Cr 17%, Mg 16%", "motion": "bends CrO₄ groups"}, {"frequency_cm-1": 303, "symmetry": "B3 (∥ a)", "relative_intensity": 19, "raman_active": true, "kinetic_energy": "Mg 50%, O 43%"}, {"frequency_cm-1": 311, "symmetry": "B2 (∥ b)", "relative_intensity": 2, "raman_active": true, "kinetic_energy": "O 58%, Mg 27%"}, {"frequency_cm-1": 317, "symmetry": "B2 (∥ b)", "relative_intensity": 4, "raman_active": true, "kinetic_energy": "O 54%, Mg 38%"}, {"frequency_cm-1": 324, "symmetry": "A", "relative_intensity": null, "raman_active": true, "kinetic_energy": "O 84%", "motion": "bends CrO₄ groups"}, {"frequency_cm-1": 327, "symmetry": "B1 (∥ c)", "relative_intensity": 15, "raman_active": true, "kinetic_energy": "O 69%, Mg 27%", "motion": "stretches Mg–O"}, {"frequency_cm-1": 328, "symmetry": "B3 (∥ a)", "relative_intensity": 3, "raman_active": true, "kinetic_energy": "O 65%, Mg 29%", "motion": "stretches Mg–O"}, {"frequency_cm-1": 334, "symmetry": "B1 (∥ c)", "relative_intensity": 5, "raman_active": true, "kinetic_energy": "O 51%, Mg 43%"}, {"frequency_cm-1": 341, "symmetry": "B1 (∥ c)", "relative_intensity": 16, "raman_active": true, "kinetic_energy": "O 51%, Mg 40%", "motion": "stretches Mg–O"}, {"frequency_cm-1": 341, "symmetry": "A", "relative_intensity": null, "raman_active": true, "kinetic_energy": "O 64%, Mg 27%", "motion": "stretches Mg–O"}, {"frequency_cm-1": 351, "symmetry": "B3 (∥ a)", "relative_intensity": 9, "raman_active": true, "kinetic_energy": "O 65%, Mg 33%", "motion": "stretches Mg–O"}, {"frequency_cm-1": 354, "symmetry": "A", "relative_intensity": null, "raman_active": true, "kinetic_energy": "Mg 50%, O 39%", "motion": "stretches Mg–O"}, {"frequency_cm-1": 369, "symmetry": "B1 (∥ c)", "relative_intensity": 17, "raman_active": true, "kinetic_energy": "O 64%, Mg 31%", "motion": "bends CrO₄ groups"}, {"frequency_cm-1": 372, "symmetry": "A", "relative_intensity": null, "raman_active": true, "kinetic_energy": "O 66%, Mg 33%", "motion": "turns CrO₄ groups"}, {"frequency_cm-1": 372, "symmetry": "B2 (∥ b)", "relative_intensity": 27, "raman_active": true, "kinetic_energy": "Mg 54%, O 40%", "motion": "stretches Mg–O"}, {"frequency_cm-1": 374, "symmetry": "B3 (∥ a)", "relative_intensity": 5, "raman_active": true, "kinetic_energy": "O 67%, Mg 32%", "motion": "stretches Mg–O"}, {"frequency_cm-1": 382, "symmetry": "B1 (∥ c)", "relative_intensity": 10, "raman_active": true, "kinetic_energy": "O 57%, Mg 37%", "motion": "stretches Mg–O"}, {"frequency_cm-1": 385, "symmetry": "B3 (∥ a)", "relative_intensity": 0, "raman_active": true, "kinetic_energy": "O 90%", "motion": "bends CrO₄ groups"}, {"frequency_cm-1": 392, "symmetry": "B3 (∥ a)", "relative_intensity": 7, "raman_active": true, "kinetic_energy": "O 79%, Mg 21%", "motion": "stretches Mg–O"}, {"frequency_cm-1": 404, "symmetry": "B2 (∥ b)", "relative_intensity": 7, "raman_active": true, "kinetic_energy": "O 86%", "motion": "bends CrO₄ groups"}, {"frequency_cm-1": 413, "symmetry": "A", "relative_intensity": null, "raman_active": true, "kinetic_energy": "O 88%", "motion": "bends CrO₄ groups"}, {"frequency_cm-1": 416, "symmetry": "B1 (∥ c)", "relative_intensity": 0, "raman_active": true, "kinetic_energy": "Mg 65%, O 33%", "motion": "stretches Mg–O"}, {"frequency_cm-1": 424, "symmetry": "B3 (∥ a)", "relative_intensity": 0, "raman_active": true, "kinetic_energy": "Mg 76%, O 19%", "motion": "stretches Mg–O"}, {"frequency_cm-1": 424, "symmetry": "A", "relative_intensity": null, "raman_active": true, "kinetic_energy": "O 97%", "motion": "bends CrO₄ groups"}, {"frequency_cm-1": 449, "symmetry": "B2 (∥ b)", "relative_intensity": 0, "raman_active": true, "kinetic_energy": "O 87%", "motion": "bends CrO₄ groups"}, {"frequency_cm-1": 450, "symmetry": "B3 (∥ a)", "relative_intensity": 3, "raman_active": true, "kinetic_energy": "O 88%", "motion": "bends CrO₄ groups"}, {"frequency_cm-1": 456, "symmetry": "B1 (∥ c)", "relative_intensity": 0, "raman_active": true, "kinetic_energy": "O 53%, Mg 45%", "motion": "stretches Mg–O"}, {"frequency_cm-1": 457, "symmetry": "A", "relative_intensity": null, "raman_active": true, "kinetic_energy": "O 93%", "motion": "bends CrO₄ groups"}, {"frequency_cm-1": 470, "symmetry": "B3 (∥ a)", "relative_intensity": 11, "raman_active": true, "kinetic_energy": "O 68%, Mg 29%", "motion": "bends CrO₄ groups"}, {"frequency_cm-1": 473, "symmetry": "B1 (∥ c)", "relative_intensity": 0, "raman_active": true, "kinetic_energy": "O 56%, Mg 42%", "motion": "stretches Mg–O"}, {"frequency_cm-1": 475, "symmetry": "B2 (∥ b)", "relative_intensity": 0, "raman_active": true, "kinetic_energy": "O 57%, Mg 40%", "motion": "stretches Mg–O"}, {"frequency_cm-1": 489, "symmetry": "B2 (∥ b)", "relative_intensity": 0, "raman_active": true, "kinetic_energy": "O 88%", "motion": "bends CrO₄ groups"}, {"frequency_cm-1": 495, "symmetry": "A", "relative_intensity": null, "raman_active": true, "kinetic_energy": "O 87%", "motion": "bends CrO₄ groups"}, {"frequency_cm-1": 617, "symmetry": "B1 (∥ c)", "relative_intensity": 61, "raman_active": true, "kinetic_energy": "O 89%", "motion": "stretches Cr–O"}, {"frequency_cm-1": 638, "symmetry": "B2 (∥ b)", "relative_intensity": 0, "raman_active": true, "kinetic_energy": "O 87%", "motion": "stretches Cr–O"}, {"frequency_cm-1": 645, "symmetry": "B3 (∥ a)", "relative_intensity": 0, "raman_active": true, "kinetic_energy": "O 90%", "motion": "stretches Cr–O"}, {"frequency_cm-1": 674, "symmetry": "A", "relative_intensity": null, "raman_active": true, "kinetic_energy": "O 69%, Cr 30%", "motion": "stretches Cr–O antisymmetrically"}, {"frequency_cm-1": 740, "symmetry": "B1 (∥ c)", "relative_intensity": 19, "raman_active": true, "kinetic_energy": "O 78%, Cr 21%", "motion": "stretches Cr–O"}, {"frequency_cm-1": 748, "symmetry": "B2 (∥ b)", "relative_intensity": 100, "raman_active": true, "kinetic_energy": "O 80%, Cr 19%", "motion": "stretches Cr–O"}, {"frequency_cm-1": 771, "symmetry": "B1 (∥ c)", "relative_intensity": 23, "raman_active": true, "kinetic_energy": "O 73%, Cr 25%", "motion": "stretches Cr–O antisymmetrically"}, {"frequency_cm-1": 785, "symmetry": "A", "relative_intensity": null, "raman_active": true, "kinetic_energy": "O 72%, Cr 27%", "motion": "stretches Cr–O antisymmetrically"}, {"frequency_cm-1": 788, "symmetry": "B3 (∥ a)", "relative_intensity": 42, "raman_active": true, "kinetic_energy": "O 76%, Cr 23%", "motion": "stretches Cr–O antisymmetrically"}, {"frequency_cm-1": 814, "symmetry": "B2 (∥ b)", "relative_intensity": 2, "raman_active": true, "kinetic_energy": "O 69%, Cr 30%", "motion": "stretches Cr–O antisymmetrically"}, {"frequency_cm-1": 838, "symmetry": "B3 (∥ a)", "relative_intensity": 6, "raman_active": true, "kinetic_energy": "O 78%, Cr 21%", "motion": "stretches Cr–O antisymmetrically"}, {"frequency_cm-1": 845, "symmetry": "A", "relative_intensity": null, "raman_active": true, "kinetic_energy": "O 74%, Cr 25%", "motion": "stretches Cr–O antisymmetrically"}, {"frequency_cm-1": 846, "symmetry": "B1 (∥ c)", "relative_intensity": 15, "raman_active": true, "kinetic_energy": "O 69%, Cr 30%", "motion": "stretches Cr–O antisymmetrically"}, {"frequency_cm-1": 850, "symmetry": "B3 (∥ a)", "relative_intensity": 26, "raman_active": true, "kinetic_energy": "O 69%, Cr 30%", "motion": "stretches Cr–O antisymmetrically"}, {"frequency_cm-1": 862, "symmetry": "A", "relative_intensity": null, "raman_active": true, "kinetic_energy": "O 89%", "motion": "stretches Cr–O"}, {"frequency_cm-1": 877, "symmetry": "B2 (∥ b)", "relative_intensity": 15, "raman_active": true, "kinetic_energy": "O 73%, Cr 26%", "motion": "stretches Cr–O antisymmetrically"}]}, "ground_state": {"method": "r²SCAN+U", "program": "dft", "energy_above_hull_meV_per_atom": 85, "magnetic_order": "ferromagnetic"}, "notes_on_the_results": {"notes": ["The Born charges, as means over directions and each element's atoms, are 2.49 for Mg, 3.65 for Cr and −1.84 for O. A line's dipole needn't follow from the mean Born charges, since their principal values run from 1.19 to 3.36 for Mg, from 2.45 to 4.48 for Cr and from −4.75 to −0.59 for O.", "The remaining notes are on the crystal's structure and ground state.", "The crystal's relaxation began in space group Cmce with 26 atoms in the primitive cell, and didn't keep that symmetry.", "In our tests on oxides of tetravalent or pentavalent Cr, so narrow a gap in r²SCAN with a U was typically a quarter of HSE06's. So it may be several times too narrow, though the only one that we could set against measurement was too wide."]}, "run_times": {"this_property": ["r²SCAN+U finite-difference Γ-point phonons with their ground state (26 atoms, 144 k-points, spin-polarised): 22 min on 16 vCPUs (AMD EPYC).", "r²SCAN+U single point with Berry-phase polarisation, 40 runs (26 atoms, 180 k-points, spin-polarised): 25 s to 4.4 min each on 16 vCPUs, summing to 68 min.", "HSE06 single point (26 atoms, 36 k-points, spin-polarised): 9.3 min on 16 vCPUs (AMD EPYC).", "HSE06 DFPT permittivity and Born charges with their ground state (26 atoms, 36 k-points, further k-points of its own for the field's response, spin-polarised): 16 min on 32 vCPUs (Intel Xeon).", "Together these used 35 vCPU-hours."]}}